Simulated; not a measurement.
{"formula": "SrCa3Mn3TiO12", "space_group": "Amm2", "property": "Bader charges", "method": {"name": "r²SCAN+U (U = 1.7 eV on Mn and 1.4 eV on Ti), with Bader's analysis of the density", "program": "our DFT code", "known_error": "In our tests on over 100 crystals, our DFT code's and VASP's mean charges of an element differed by 0.01 e in the median, and by about 0.3 e at most, in perchlorates, where our DFT code's match a calculation with all the electrons."}, "notes": ["Sites are numbered by element in the order of the structure's list, and are given only where an element's atoms differ by 0.05 e or more.", "A Bader charge is not an oxidation state: in a salt it's usually smaller, and in an alloy it also counts how the atoms share the space.", "Our own script averages the atoms' charges, and gives any maximum of the density on a bond between two like atoms of a non-metal or metalloid to those atoms.", "The remaining notes are on the crystal's structure and ground state.", "In our tests on oxides, the gap in r²SCAN with a U missed measured ones by 0.5 eV on average, and was about as often too wide as too narrow.", "r²SCAN+U can choose the wrong magnetic order, or give one to a crystal that really has none."], "values": {"mean_charges_e": {"Sr": 1.62, "Ca": 1.64, "Mn": 2.04, "Ti": 2.37, "O": -1.25}, "charges_of_unlike_sites_e": {"O1": -1.23, "O2": -1.32, "O3": -1.23, "O4": -1.22, "O5": -1.26, "O6": -1.24, "O7": -1.28}, "mean_basin_volumes_Å3": {"Sr": 14.7, "Ca": 11.6, "Mn": 6.3, "Ti": 6.3, "O": 11.7}}, "structure": {"cell": {"a": 3.781, "b": 10.675, "c": 10.683}, "sites": [["Sr", "2a", 0, 0, 0.0005], ["Ca", "2a", 0, 0, 0.4938], ["Ca", "4d", 0, 0.2461, 0.2489], ["Mn", "2b", 0.5, 0, 0.2501], ["Mn", "4e", 0.5, 0.2485, 0.4983], ["Ti", "2b", 0.5, 0, 0.7458], ["O", "2a", 0, 0, 0.2528], ["O", "2a", 0, 0, 0.7471], ["O", "4d", 0, 0.2462, 0.4987], ["O", "4e", 0.5, 0.1236, 0.3744], ["O", "4e", 0.5, 0.1265, 0.6204], ["O", "4e", 0.5, 0.1278, 0.1275], ["O", "4e", 0.5, 0.1298, 0.8741]], "relaxed_in": "r²SCAN+U (U = 1.7 eV on Mn and 1.4 eV on Ti)", "starting_structure": "a calculated one from the Materials Project"}, "ground_state": {"method": "r²SCAN+U", "program": "our DFT code", "energy_above_hull_meV_per_atom": 55, "magnetic_order": "antiferromagnetic"}, "run_times": {"this_property": ["Our DFT code, r²SCAN+U single point with Bader charges (40 atoms, 96 k-points, spin-polarised): 67 s on 16 vCPUs (AMD EPYC)."]}}